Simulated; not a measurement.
{"series": "dissociative adsorption, as the crystal changes (reaction: GeH₄(g) → GeH₃* + H*; face: (0001)-2×2 with metal adatoms; cover of the other sites: none; site: an adatom and the nearest rest atom)", "what_changes": "the crystal", "about": "These values are gathered from the members' own records, and the series may have further members that aren't given here. A pair of members is compared in the methods that have both. The methods disagree on it if two put it in opposite orders, each by more than any stated margin, and it's otherwise too close to tell if one is within that margin. Signs are counted likewise. A percentage is null where the mean size is within the margin. Agreement between methods doesn't show that they're right.", "quantities": [{"quantity": "the barrier from the lowest earlier minimum on the surface to the saddle, in eV", "methods_and_checks": ["Plane-wave PAW DFT on slabs in the DFT code, with no zero-point terms. A learned potential proposed the structures, r²SCAN+rVV10 converged them, and any other method is a single point on those. This sort of step missed our check against measurements. Against 3 measured activation energies of hydrides' and HCl's sticking on Si(001) and Ge(001), with zero-point terms added and the lowest of our mechanisms for each, r²SCAN+rVV10 was off by 0.33 eV on average (98% of their mean size), and too low in each. On the same structures the error was 0.26 eV (77%) in HSE06-D3(BJ), 0.21 eV (62%) in rev-vdW-DF2, 0.19 eV (57%) in RPBE. An apparent activation energy of sticking is only a rough measure of the saddle's energy from the gas. RPBE has no dispersion term, so can put a state that dispersion binds, as it does a large adsorbed molecule, far too high. The methods' agreement is therefore also counted without it."], "members": [{"member": "AlN, at an adatom and the nearest rest atom (bare Al and bare Al)", "note": "Its own record lists a doubt.", "r²SCAN+rVV10": 0.23, "HSE06-D3(BJ)": 0.22, "rev-vdW-DF2": 0.21, "RPBE": 0.18, "ωB97M-V": 0.33}, {"member": "GaN, at an adatom and the nearest rest atom (bare Ga and bare Ga)", "r²SCAN+rVV10": 0.59, "HSE06-D3(BJ)": 0.58, "rev-vdW-DF2": 0.54, "RPBE": 0.63}, {"member": "InN, at an adatom and the nearest rest atom (bare In and bare In)", "note": "Its own record lists a doubt. One of its states has partly filled levels, and so no true spin state.", "r²SCAN+rVV10": 0.61, "HSE06-D3(BJ)": 0.65, "rev-vdW-DF2": 0.55, "RPBE": 0.73}], "agreement": {"margin": 0.03, "all methods but RPBE": {"on_each_member's_sign": {"agree": 3, "disagree": 0}, "on_each_pair's_order": {"agree": 2, "disagree": 0, "too_close_to_tell": 1}}, "all methods": {"on_each_member's_sign": {"agree": 3, "disagree": 0}, "on_each_pair's_order": {"agree": 2, "disagree": 0, "too_close_to_tell": 1}}, "HSE06-D3(BJ) against r²SCAN+rVV10": {"on_each_member's_sign": {"agree": 3, "disagree": 0}, "on_each_pair's_order": {"agree": 2, "disagree": 0, "too_close_to_tell": 1}, "mean_difference": 0.00667, "mean_absolute_difference_as_percent_of_the_mean_size": 4.2, "mean_absolute_difference_in_changes_between_members_as_percent_of_their_mean_size": 13.2}, "rev-vdW-DF2 against r²SCAN+rVV10": {"on_each_member's_sign": {"agree": 3, "disagree": 0}, "on_each_pair's_order": {"agree": 2, "disagree": 0, "too_close_to_tell": 1}, "mean_difference": -0.0433, "mean_absolute_difference_as_percent_of_the_mean_size": 9.1, "mean_absolute_difference_in_changes_between_members_as_percent_of_their_mean_size": 10.5}, "RPBE against r²SCAN+rVV10": {"on_each_member's_sign": {"agree": 3, "disagree": 0}, "on_each_pair's_order": {"agree": 2, "disagree": 0, "too_close_to_tell": 1}, "mean_difference": 0.0367, "mean_absolute_difference_as_percent_of_the_mean_size": 14.7, "mean_absolute_difference_in_changes_between_members_as_percent_of_their_mean_size": 44.7}}}, {"quantity": "the largest rise on the whole way from the reactants to the products, any desorption included, in eV", "methods_and_checks": ["Plane-wave PAW DFT on slabs in the DFT code, with no zero-point terms. A learned potential proposed the structures, r²SCAN+rVV10 converged them, and any other method is a single point on those. This sort of step missed our check against measurements. Against 3 measured activation energies of hydrides' and HCl's sticking on Si(001) and Ge(001), with zero-point terms added and the lowest of our mechanisms for each, r²SCAN+rVV10 was off by 0.33 eV on average (98% of their mean size), and too low in each. On the same structures the error was 0.26 eV (77%) in HSE06-D3(BJ), 0.21 eV (62%) in rev-vdW-DF2, 0.19 eV (57%) in RPBE. An apparent activation energy of sticking is only a rough measure of the saddle's energy from the gas. RPBE has no dispersion term, so can put a state that dispersion binds, as it does a large adsorbed molecule, far too high. The methods' agreement is therefore also counted without it."], "members": [{"member": "AlN, at an adatom and the nearest rest atom (bare Al and bare Al)", "note": "Its own record lists a doubt.", "r²SCAN+rVV10": 0.23, "HSE06-D3(BJ)": 0.22, "rev-vdW-DF2": 0.21, "RPBE": 0.24, "ωB97M-V": 0.33}, {"member": "GaN, at an adatom and the nearest rest atom (bare Ga and bare Ga)", "r²SCAN+rVV10": 0.59, "HSE06-D3(BJ)": 0.58, "rev-vdW-DF2": 0.54, "RPBE": 0.75}, {"member": "InN, at an adatom and the nearest rest atom (bare In and bare In)", "note": "Its own record lists a doubt. One of its states has partly filled levels, and so no true spin state.", "r²SCAN+rVV10": 0.61, "HSE06-D3(BJ)": 0.65, "rev-vdW-DF2": 0.55, "RPBE": 0.82}], "agreement": {"margin": 0.03, "all methods but RPBE": {"on_each_member's_sign": {"agree": 3, "disagree": 0}, "on_each_pair's_order": {"agree": 2, "disagree": 0, "too_close_to_tell": 1}}, "all methods": {"on_each_member's_sign": {"agree": 3, "disagree": 0}, "on_each_pair's_order": {"agree": 2, "disagree": 0, "too_close_to_tell": 1}}, "HSE06-D3(BJ) against r²SCAN+rVV10": {"on_each_member's_sign": {"agree": 3, "disagree": 0}, "on_each_pair's_order": {"agree": 2, "disagree": 0, "too_close_to_tell": 1}, "mean_difference": 0.00667, "mean_absolute_difference_as_percent_of_the_mean_size": 4.2, "mean_absolute_difference_in_changes_between_members_as_percent_of_their_mean_size": 13.2}, "rev-vdW-DF2 against r²SCAN+rVV10": {"on_each_member's_sign": {"agree": 3, "disagree": 0}, "on_each_pair's_order": {"agree": 2, "disagree": 0, "too_close_to_tell": 1}, "mean_difference": -0.0433, "mean_absolute_difference_as_percent_of_the_mean_size": 9.1, "mean_absolute_difference_in_changes_between_members_as_percent_of_their_mean_size": 10.5}, "RPBE against r²SCAN+rVV10": {"on_each_member's_sign": {"agree": 3, "disagree": 0}, "on_each_pair's_order": {"agree": 2, "disagree": 0, "too_close_to_tell": 1}, "mean_difference": 0.127, "mean_absolute_difference_as_percent_of_the_mean_size": 26.6, "mean_absolute_difference_in_changes_between_members_as_percent_of_their_mean_size": 52.6}}}, {"quantity": "the saddle's energy from the gas, in eV", "methods_and_checks": ["Plane-wave PAW DFT on slabs in the DFT code, with no zero-point terms. A learned potential proposed the structures, r²SCAN+rVV10 converged them, and any other method is a single point on those. This sort of step missed our check against measurements. Against 3 measured activation energies of hydrides' and HCl's sticking on Si(001) and Ge(001), with zero-point terms added and the lowest of our mechanisms for each, r²SCAN+rVV10 was off by 0.33 eV on average (98% of their mean size), and too low in each. On the same structures the error was 0.26 eV (77%) in HSE06-D3(BJ), 0.21 eV (62%) in rev-vdW-DF2, 0.19 eV (57%) in RPBE. An apparent activation energy of sticking is only a rough measure of the saddle's energy from the gas. RPBE has no dispersion term, so can put a state that dispersion binds, as it does a large adsorbed molecule, far too high. The methods' agreement is therefore also counted without it."], "members": [{"member": "AlN, at an adatom and the nearest rest atom (bare Al and bare Al)", "note": "Its own record lists a doubt.", "r²SCAN+rVV10": -0.29, "HSE06-D3(BJ)": -0.5, "rev-vdW-DF2": -0.25, "RPBE": 0.24, "ωB97M-V": -0.28}, {"member": "GaN, at an adatom and the nearest rest atom (bare Ga and bare Ga)", "r²SCAN+rVV10": 0.01, "HSE06-D3(BJ)": -0.09, "rev-vdW-DF2": 0.1, "RPBE": 0.75}, {"member": "InN, at an adatom and the nearest rest atom (bare In and bare In)", "note": "Its own record lists a doubt. One of its states has partly filled levels, and so no true spin state.", "r²SCAN+rVV10": 0.17, "HSE06-D3(BJ)": 0.1, "rev-vdW-DF2": 0.22, "RPBE": 0.82}], "agreement": {"margin": 0.03, "all methods but RPBE": {"on_each_member's_sign": {"agree": 2, "disagree": 1}, "on_each_pair's_order": {"agree": 3, "disagree": 0}}, "all methods": {"on_each_member's_sign": {"agree": 1, "disagree": 2}, "on_each_pair's_order": {"agree": 3, "disagree": 0}}, "HSE06-D3(BJ) against r²SCAN+rVV10": {"on_each_member's_sign": {"agree": 2, "disagree": 0, "too_close_to_tell": 1}, "on_each_pair's_order": {"agree": 3, "disagree": 0}, "mean_difference": -0.127, "mean_absolute_difference_as_percent_of_the_mean_size": 80.9, "mean_absolute_difference_in_changes_between_members_as_percent_of_their_mean_size": 30.4}, "rev-vdW-DF2 against r²SCAN+rVV10": {"on_each_member's_sign": {"agree": 2, "disagree": 0, "too_close_to_tell": 1}, "on_each_pair's_order": {"agree": 3, "disagree": 0}, "mean_difference": 0.06, "mean_absolute_difference_as_percent_of_the_mean_size": 38.3, "mean_absolute_difference_in_changes_between_members_as_percent_of_their_mean_size": 10.9}, "RPBE against r²SCAN+rVV10": {"on_each_member's_sign": {"agree": 1, "disagree": 1, "too_close_to_tell": 1}, "on_each_pair's_order": {"agree": 3, "disagree": 0}, "mean_difference": 0.64, "mean_absolute_difference_as_percent_of_the_mean_size": 408.5, "mean_absolute_difference_in_changes_between_members_as_percent_of_their_mean_size": 45.7}}}, {"quantity": "the adsorption energy, in eV", "methods_and_checks": ["Plane-wave PAW DFT on slabs in the DFT code, with no zero-point terms. A learned potential proposed the structures, r²SCAN+rVV10 converged them, and any other method is a single point on those. This sort of step missed our check against measurements. Against 3 measured activation energies of hydrides' and HCl's sticking on Si(001) and Ge(001), with zero-point terms added and the lowest of our mechanisms for each, r²SCAN+rVV10 was off by 0.33 eV on average (98% of their mean size), and too low in each. On the same structures the error was 0.26 eV (77%) in HSE06-D3(BJ), 0.21 eV (62%) in rev-vdW-DF2, 0.19 eV (57%) in RPBE. An apparent activation energy of sticking is only a rough measure of the saddle's energy from the gas. RPBE has no dispersion term, so can put a state that dispersion binds, as it does a large adsorbed molecule, far too high. The methods' agreement is therefore also counted without it."], "members": [{"member": "AlN, at an adatom and the nearest rest atom (bare Al and bare Al)", "note": "Its own record lists a doubt.", "r²SCAN+rVV10": -0.53, "HSE06-D3(BJ)": -0.72, "rev-vdW-DF2": -0.46, "RPBE": 0.06, "ωB97M-V": -0.61}, {"member": "GaN, at an adatom and the nearest rest atom (bare Ga and bare Ga)", "r²SCAN+rVV10": -0.58, "HSE06-D3(BJ)": -0.67, "rev-vdW-DF2": -0.44, "RPBE": 0.11}, {"member": "InN, at an adatom and the nearest rest atom (bare In and bare In)", "note": "Its own record lists a doubt. One of its states has partly filled levels, and so no true spin state.", "r²SCAN+rVV10": -0.44, "HSE06-D3(BJ)": -0.56, "rev-vdW-DF2": -0.33, "RPBE": 0.09}], "agreement": {"margin": 0.03, "all methods but RPBE": {"on_each_member's_sign": {"agree": 3, "disagree": 0}, "on_each_pair's_order": {"agree": 2, "disagree": 1}}, "all methods": {"on_each_member's_sign": {"agree": 0, "disagree": 3}, "on_each_pair's_order": {"agree": 0, "disagree": 1, "too_close_to_tell": 2}}, "HSE06-D3(BJ) against r²SCAN+rVV10": {"on_each_member's_sign": {"agree": 3, "disagree": 0}, "on_each_pair's_order": {"agree": 2, "disagree": 1}, "mean_difference": -0.133, "mean_absolute_difference_as_percent_of_the_mean_size": 25.8, "mean_absolute_difference_in_changes_between_members_as_percent_of_their_mean_size": 71.4}, "rev-vdW-DF2 against r²SCAN+rVV10": {"on_each_member's_sign": {"agree": 3, "disagree": 0}, "on_each_pair's_order": {"agree": 2, "disagree": 0, "too_close_to_tell": 1}, "mean_difference": 0.107, "mean_absolute_difference_as_percent_of_the_mean_size": 20.6, "mean_absolute_difference_in_changes_between_members_as_percent_of_their_mean_size": 50.0}, "RPBE against r²SCAN+rVV10": {"on_each_member's_sign": {"agree": 0, "disagree": 3}, "on_each_pair's_order": {"agree": 0, "disagree": 1, "too_close_to_tell": 2}, "mean_difference": 0.603, "mean_absolute_difference_as_percent_of_the_mean_size": 116.8, "mean_absolute_difference_in_changes_between_members_as_percent_of_their_mean_size": 114.3}}}, {"quantity": "the reaction energy, in eV", "methods_and_checks": ["Plane-wave PAW DFT on slabs in the DFT code, with no zero-point terms. A learned potential proposed the structures, r²SCAN+rVV10 converged them, and any other method is a single point on those. This sort of step missed our check against measurements. Against 3 measured activation energies of hydrides' and HCl's sticking on Si(001) and Ge(001), with zero-point terms added and the lowest of our mechanisms for each, r²SCAN+rVV10 was off by 0.33 eV on average (98% of their mean size), and too low in each. On the same structures the error was 0.26 eV (77%) in HSE06-D3(BJ), 0.21 eV (62%) in rev-vdW-DF2, 0.19 eV (57%) in RPBE. An apparent activation energy of sticking is only a rough measure of the saddle's energy from the gas. RPBE has no dispersion term, so can put a state that dispersion binds, as it does a large adsorbed molecule, far too high. The methods' agreement is therefore also counted without it."], "members": [{"member": "AlN, at an adatom and the nearest rest atom (bare Al and bare Al)", "note": "Other bonds changed too, so its value isn't this step's."}, {"member": "GaN, at an adatom and the nearest rest atom (bare Ga and bare Ga)", "r²SCAN+rVV10": -1.7, "HSE06-D3(BJ)": -1.88, "rev-vdW-DF2": -1.5, "RPBE": -0.85}, {"member": "InN, at an adatom and the nearest rest atom (bare In and bare In)", "note": "Its own record lists a doubt. One of its states has partly filled levels, and so no true spin state.", "r²SCAN+rVV10": -1.36, "HSE06-D3(BJ)": -1.55, "rev-vdW-DF2": -1.14, "RPBE": -0.62}], "agreement": {"margin": 0.03, "all methods but RPBE": {"on_each_member's_sign": {"agree": 2, "disagree": 0}, "on_each_pair's_order": {"agree": 1, "disagree": 0}}, "all methods": {"on_each_member's_sign": {"agree": 2, "disagree": 0}, "on_each_pair's_order": {"agree": 1, "disagree": 0}}, "HSE06-D3(BJ) against r²SCAN+rVV10": {"on_each_member's_sign": {"agree": 2, "disagree": 0}, "on_each_pair's_order": {"agree": 1, "disagree": 0}, "mean_difference": -0.185, "mean_absolute_difference_as_percent_of_the_mean_size": 12.1, "mean_absolute_difference_in_changes_between_members_as_percent_of_their_mean_size": 2.9}, "rev-vdW-DF2 against r²SCAN+rVV10": {"on_each_member's_sign": {"agree": 2, "disagree": 0}, "on_each_pair's_order": {"agree": 1, "disagree": 0}, "mean_difference": 0.21, "mean_absolute_difference_as_percent_of_the_mean_size": 13.7, "mean_absolute_difference_in_changes_between_members_as_percent_of_their_mean_size": 5.9}, "RPBE against r²SCAN+rVV10": {"on_each_member's_sign": {"agree": 2, "disagree": 0}, "on_each_pair's_order": {"agree": 1, "disagree": 0}, "mean_difference": 0.795, "mean_absolute_difference_as_percent_of_the_mean_size": 52.0, "mean_absolute_difference_in_changes_between_members_as_percent_of_their_mean_size": 32.4}}}]}